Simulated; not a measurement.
{"formula": "Cu3Ag2Au2", "space_group": "C2/m", "property": "orbital make-up of the electronic states", "method": {"name": "r²SCAN, with Löwdin's projections of the states", "program": "our DFT code", "known_error": "In our tests on 61 crystals, our DFT code and VASP agreed within 0.05 eV on a centre and 1 point on a share nine times in ten, but another choice of orbitals often changes a share by 10 to 60% of itself, and typically moves a centre by 0.1 eV, or by 0.3 for an early metal's d and 0.7 for a metal's p."}, "notes": ["Our DFT code projects the states on free atoms' orbitals, made orthogonal by Löwdin's method, and our own script averages over energy, so counts and shares are approximate.", "A shell's centre is the mean energy of the middle 80% of its filled states, over all its element's atoms, and its marks are the means around their 10% and 90% points. Its count includes its share of the bonds, so a formally empty shell has one too.", "Energies are from the Fermi level, and states are counted down to −12 eV. A shell may have gaps between its marks, so its centre is a mean and needn't be a level. Weight in a distant band can pull a mark far out, and the centre too.", "Densities of states are of both spins, and are converged to about 5%, except beside narrow peaks and in dips. Those at the Fermi level are averaged over about 0.1 eV, so beside a steep edge they take in its tail.", "These states are calculated without spin–orbit coupling, which would split Au 5d."], "caution": "Some of these results are doubtful; see the notes after them.", "structure": {"cell": {"a": 8.761, "b": 3.931, "c": 6.117, "beta": 96.17}, "sites": [["Cu", "2a", 0, 0, 0], ["Cu", "4i", 0.2756, 0, 0.8674], ["Ag", "4i", 0.1448, 0, 0.4202], ["Au", "4i", 0.4309, 0, 0.2549]], "relaxed_in": "r²SCAN", "starting_structure": "a calculated one from the Alexandria database"}, "values": {"filled_shells": {"Cu 3d": {"electrons_per_atom": 9.8, "centre_eV": -2.56, "lower_mark_eV": -4.3, "upper_mark_eV": -1.8}, "Ag 4d": {"electrons_per_atom": 9.9, "centre_eV": -4.9, "lower_mark_eV": -6.4, "upper_mark_eV": -3.1}, "Au 5d": {"electrons_per_atom": 9.8, "centre_eV": -4.76, "lower_mark_eV": -6.3, "upper_mark_eV": -2.4}}, "states_at_the_fermi_level_per_eV_per_atom": 0.27, "mean_states_per_eV_per_atom_in_ranges_from_the_fermi_level": {"−1.5 to 0 eV": 0.29, "−0.3 to 0 eV": 0.27, "0 to 0.3 eV": 0.27, "0 to 1.5 eV": 0.26}, "shares_at_the_fermi_level_percent": {"Cu 3d": 15, "Au 5d": 7, "Ag 4d": 5, "the rest": 72}, "states_at_the_fermi_level_per_eV_per_atom_of_its_element": {"Cu 3d": 0.097, "Ag 4d": 0.046, "Au 5d": 0.071}}, "ground_state": {"method": "r²SCAN", "program": "our DFT code", "energy_above_hull_meV_per_atom": 49, "magnetic_order": "none"}, "notes_on_the_results": {"notes": ["Within 1.5 eV of the Fermi level the density of states, per eV and atom and averaged over about 0.1 eV, is highest (0.42) at the lower end of that range. Within 1.5 eV of the Fermi level it is lowest (0.24) at +1.10 eV.", "The rest of the states lies in shells that aren't named, such as most elements' outer s, or in no orbital, as between the atoms. At the Fermi level it is so large that the named shells are a poor description. Most metals' empty p shells aren't projected on, so their neighbours' counts and shares take in part of that weight."]}, "run_times": {"this_property": ["Our DFT code, r²SCAN single point with density of states (7 atoms, 600 k-points, 3,564-point k-mesh for the density of states): 37 s on 16 vCPUs (AMD EPYC)."]}}